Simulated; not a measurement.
{"formula": "Ta2Ir2SnSi", "space_group": "Pm", "property": "Mössbauer parameters", "of": {"nucleus": "119Sn"}, "method": {"name": "r²SCAN", "program": "dft", "known_error": "In our tests its isomer shifts missed 27 measured ones by 0.12 mm/s on average, and its splittings were typically a quarter off, and too large for tin(II)."}, "notes": ["The parameters are for atoms at rest. Velocities are for the γ ray of 23.87 keV. The splitting has the sign of eQVzz, for the excited level's tabulated quadrupole moment Q of −132 mb (Stone, IAEA, INDC(NDS)-0833, 2021). A site's number counts its element's sites in the structure's order.", "The isomer shift is against CaSnO₃ or SnO₂, from the density at the nucleus by a straight line that is fitted to the measured shifts of 27 sites. How well it ranks similar crystals hasn't been tested.", "Spin–orbit coupling is left out, which can move the gradients at and beside Ta, Ir and Sn. In our tests it moved some heavy elements' by next to nothing, and Bi's in Bi₂Se₃ by over half.", "Where the asymmetry is near 1, the signs and Vzz's axis say little.", "The remaining notes are on the crystal's structure and ground state.", "In an intermetallic compound, boride, carbide or silicide of a transition metal, the gap in r²SCAN can be too wide as well as too narrow."], "structure": {"cell": {"a": 10.49, "b": 4.279, "c": 10.511, "beta": 109.46}, "sites": [["Ta", "1a", 0, 0, 0], ["Ta", "1a", 0.2433, 0, 0.7532], ["Ta", "1a", 0.4924, 0, 0.487], ["Ta", "1a", 0.7507, 0, 0.247], ["Ta", "1b", 0.1212, 0.5, 0.3647], ["Ta", "1b", 0.3694, 0.5, 0.1214], ["Ta", "1b", 0.6266, 0.5, 0.8763], ["Ta", "1b", 0.8677, 0.5, 0.6211], ["Ir", "1a", 0.0007, 0, 0.2415], ["Ir", "1a", 0.2413, 0, 0.9996], ["Ir", "1a", 0.497, 0, 0.7476], ["Ir", "1a", 0.7364, 0, 0.4872], ["Ir", "1b", 0.1184, 0.5, 0.6333], ["Ir", "1b", 0.3683, 0.5, 0.3602], ["Ir", "1b", 0.6326, 0.5, 0.1302], ["Ir", "1b", 0.8799, 0.5, 0.8802], ["Sn", "1a", 0.4979, 0, -0.0001], ["Sn", "1a", 0.7474, 0, 0.746], ["Sn", "1a", 0.9965, 0, 0.4962], ["Sn", "1b", 0.3685, 0.5, 0.6189], ["Si", "1a", 0.2462, 0, 0.2441], ["Si", "1b", 0.1202, 0.5, 0.8749], ["Si", "1b", 0.6209, 0.5, 0.368], ["Si", "1b", 0.8747, 0.5, 0.1223]], "relaxed_in": "r²SCAN", "starting_structure": "a calculated one from the Open Quantum Materials Database"}, "values": {"sites": {"Sn1": {"isomer_shift_mm_per_s": 1.32, "quadrupole_splitting_mm_per_s": 0.08, "Vzz_1e21_V_per_m2": -0.91, "asymmetry": 0.77, "Vzz_axis": "towards a neighbouring Ir"}, "Sn2": {"isomer_shift_mm_per_s": 1.32, "quadrupole_splitting_mm_per_s": 0.25, "Vzz_1e21_V_per_m2": 2.64, "asymmetry": 0.98}, "Sn3": {"isomer_shift_mm_per_s": 1.33, "quadrupole_splitting_mm_per_s": -0.19, "Vzz_1e21_V_per_m2": 2.27, "asymmetry": 0.2, "Vzz_axis": "at 87° to its shortest bond (to Ir)"}, "Sn4": {"isomer_shift_mm_per_s": 1.32, "quadrupole_splitting_mm_per_s": -0.26, "Vzz_1e21_V_per_m2": 2.9, "asymmetry": 0.64, "Vzz_axis": "towards a neighbouring Ir"}}, "mean_isomer_shift_mm_per_s": 1.32}, "ground_state": {"method": "r²SCAN", "program": "dft", "energy_above_hull_meV_per_atom": 47, "magnetic_order": "none"}, "notes_on_the_results": {"notes": ["At Sn2 the asymmetry is so near 1 that the quadrupole splitting and Vzz have no sign.", "By Löwdin's projections, Sn2's valence shell holds 1.33 s and 3.10 p electrons, of which the p orbital along the axis of Vzz holds 1.03 electrons, and the two across it 1.04 each on average; Sn3's valence shell holds 1.34 s and 3.10 p electrons, of which the p orbital along the axis of Vzz holds 1.03 electrons, and the two across it 1.04 each on average; Sn4's valence shell holds 1.35 s and 3.11 p electrons, of which the p orbital along the axis of Vzz holds 1.03 electrons, and the two across it 1.04 each on average. These counts move charge from anions to cations, so they compare only between sites with like neighbours, and to about 0.03 electron. In our tests an imbalance of under 0.2 electron followed the gradient poorly. In a few test crystals an s electron was worth about +3.6 mm/s of shift, and a p electron −0.4."]}, "run_times": {"this_property": ["r²SCAN single point with electric field gradients (24 atoms, 84 k-points): 25 s on 16 vCPUs (AMD EPYC).", "r²SCAN single point (24 atoms, 84 k-points): 35 s on 16 vCPUs (AMD EPYC).", "Together these used 16 vCPU-minutes."]}}